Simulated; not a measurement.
{"formula": "K3EuSi3O8(OH)2", "space_group": "Pnma", "property": "band gap and magnetic moments under pressure", "method": {"name": "r²SCAN, from cells of slightly less and more volume with the shape and atoms relaxed, at 0 K", "program": "dft", "known_error": "In our tests of r²SCAN on nine mostly stiff crystals without moments, the gap's dE/d ln V was on average 1.0 eV from the measured one and its dE/dP 7 meV per GPa, though a soft crystal's error per GPa can be many times that, and those tests say nothing of a magnet's slopes."}, "notes": ["The remaining notes are on the crystal's structure and ground state.", "r²SCAN puts Eu's filled 4f levels too high, which narrows the gap of a compound of divalent Eu or closes it, and its volume can be 5% too small. It also binds trivalent Eu too weakly, by about 0.6 eV for each Eu atom beyond its usual error, in our test against measurement.", "Beside the open 4f shell of trivalent Ce, Eu or Yb, the gap in r²SCAN usually opens at the 4f levels, and was 4 to 8 times too narrow in our tests on five oxides.", "r²SCAN can choose the wrong magnetic order, or give one to a crystal that really has none."], "caution": "Some of these results are doubtful; see the notes after them.", "structure": {"cell": {"a": 13.238, "b": 13.584, "c": 5.932}, "sites": [["K", "4c", 0.1259, 0.25, 0.0723], ["K", "8d", 0.1368, 0.0184, 0.4165], ["Eu", "4c", 0.4574, 0.25, 0.9202], ["H", "8d", 0.0733, 0.0619, 0.8902], ["Si", "4c", 0.2486, 0.25, 0.5743], ["Si", "8d", 0.0982, 0.6006, 0.9155], ["O", "4c", 0.1283, 0.25, 0.5583], ["O", "4c", 0.2925, 0.25, 0.8253], ["O", "8d", 0.0317, 0.6274, 0.1357], ["O", "8d", 0.0411, 0.6246, 0.6835], ["O", "8d", 0.1324, 0.0178, 0.9185], ["O", "8d", 0.2102, 0.6536, 0.9295]], "relaxed_in": "r²SCAN", "starting_structure": "a calculated one from the Materials Project"}, "values": {"gap_slope_with_pressure_meV_per_GPa": 11.7, "gap_slope_with_log_volume_eV": -0.56, "least_direct_gap_slope_with_log_volume_eV": -0.37, "log_moment_slope_with_log_volume": 0.05, "hydrostatic_bulk_modulus_GPa": 47.8}, "ground_state": {"method": "r²SCAN", "program": "dft", "energy_above_hull_meV_per_atom": 0, "band_gap_eV": 0.79, "magnetic_order": "ferromagnetic", "kind_of_order_is_decided_in_this_method": false}, "notes_on_the_results": {"notes": ["With 2% less and more volume (steps of 0.02 in ln V), and the shape and atoms relaxed, in the same magnetic order, the pressure changes by +1.00 and −0.91 GPa, which is a bulk modulus of 47.8 GPa. Each 1% of volume changes a by 0.16%, b by 0.58% and c by 0.27%.", "The r²SCAN gap changes by +11 meV when squeezed and by −12 meV when stretched, so dE/d ln V is −0.56 eV and dE/dP is 11.7 meV per GPa.", "The least direct gap changes by +7 meV when squeezed and by −8 meV when stretched, so its dE/d ln V is −0.37 eV and its dE/dP is 7.8 meV per GPa.", "The integral of the spin density's size, which is 0.33 μB per atom, changes by −0.10% when squeezed and by +0.11% when stretched, so d ln m/d ln V is 0.05. The net moment doesn't change.", "A slope of under 1 eV in the volume is within the method's error, so even its sign is unsure.", "The remaining notes are on the crystal's structure and ground state.", "Its Eu has a moment of about 6 μB, which marks it as trivalent, or nearly so. The real trivalent ion has no moment in its ground state, since its orbital moment, which is left out here, cancels its spin. r²SCAN also puts its one empty majority-spin 4f level at or just above the Fermi level, which closes any real gap or makes it far too narrow.", "The magnetic order is undecided, since the lowest states are too close to rank with confidence."]}, "run_times": {"this_property": ["r²SCAN relaxation in a fixed cell, 6 runs (76 atoms, 40 k-points, spin-polarised): from 1.7 min (2 steps) to 6.1 min (6 steps) on 16 vCPUs (Intel Xeon), summing to 25 min.", "r²SCAN single point with band energies, 3 runs (76 atoms, 40 k-points, bands at 16 k-points, spin-polarised): 41 s to 1.8 min each on 16 vCPUs, summing to 3.9 min.", "Together these used 7.7 vCPU-hours."]}}